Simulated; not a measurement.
{"formula": "SrCo6Ga12", "space_group": "R-3m", "property": "magnetic ground state among collinear orders", "method": {"name": "r²SCAN", "program": "dft", "known_error": "On metals of V to Ni other than oxides and halides in our tests, it told rightly whether a magnet has a net moment or is an antiferromagnet in 82 of 96, made strong magnets' net moments 14% too large on average, and gave moments to 13 of 22 that have no magnetic order. Its competing phases and elements may have used any of our builds. Put on one zero, their energies agreed within 0.13 meV per atom in nine of ten, but about one magnetic run in fifty ended in another state."}, "notes": ["The moments are spins alone, and a site's is that within a sphere whose radius is about 0.4 of its atom's shortest bond.", "r²SCAN puts the magnetic metals Cr, Fe and Co too low in energy beside many of their compounds, so one that has been made can seem unstable, most of all where that element is among its competing phases.", "Plain r²SCAN's moments in the antiferromagnetic metals that we tested were about right where the measured ones are large, but 1 to 2 μB too high where those are about 2 μB or less. Plain r²SCAN also gives moments, small or large, to many metals that have no magnetic order."], "caution": "Some of these results are doubtful; see the notes after them.", "structure": {"cell": {"a": 10.911, "c": 8.415}, "sites": [["Sr", "3a", 0, 0, 0], ["Co", "18h", 0.1389, 0.8611, 0.5902], ["Ga", "18g", 0.3818, 0, 0.5], ["Ga", "18h", 0.0905, 0.9095, 0.3303]], "relaxed_in": "r²SCAN", "starting_structure": "a calculated one from the Alexandria database"}, "values": {"magnetic_order": "antiferromagnetic", "kind_of_order_is_decided_in_this_method": true, "net_moment_μB_per_formula_unit": 0.0, "site_moments_μB": {"Co": [0.76, -0.76]}, "list_of_orders": [{"order": "the ground state's order (spins opposed in all of the Co–Co pairs at 3.91 Å)", "energy_meV_per_magnetic_atom": -8.9}, {"order": "no moments", "energy_meV_per_magnetic_atom": 0}]}, "ground_state": {"method": "r²SCAN", "program": "dft", "energy_above_hull_meV_per_atom": 103}, "notes_on_the_results": {"notes": ["By their coarse meshes of k-points, the list's energies can be several meV off.", "Spins are parallel out to 3.03 Å, and opposed in all of the Co–Co pairs at 3.89 Å and in none at 4.22 Å. The spins form (001) layers 1.3 to 1.5 Å apart, two up and two down. DFT often gives a metal weak moments that the real one lacks, so this one's may not be real.", "This is the lowest state found from 12 collinear starts. The list's distances and energies, per Co, are from rougher runs with fewer k-points, on the structure relaxed from parallel spins. With the two compared states relaxed and with the full k-points, this state lies 12.3 meV per Co below the state without moments."]}}